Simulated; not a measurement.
{"formula": "Ca4SiN4", "space_group": "P2_1/c", "property": "elastic stiffness", "method": {"name": "r²SCAN, from the stresses under strains of about 1% with the atoms relaxed, at 0 K", "program": "dft", "known_error": "In our tests of r²SCAN on semiconductors and insulators without moments, the bulk modulus was typically 6% from the measured one (167 crystals), and the shear modulus 4%, mostly too high (57)."}, "notes": ["The constants are the independent ones, in Voigt's notation, with x along a and y in the plane of a and b.", "The first three moduli are a polycrystal's, as Hill's means of Reuss's and Voigt's bounds, and they give the sound speeds and the Debye temperature. The hydrostatic bulk modulus is a single crystal's, in the limit of zero pressure. The minimum conductivity is Cahill's estimate of what vibrations alone would carry in the same solid fully disordered, at high temperature, and isn't the crystal's.", "An elastically stable crystal can still have unstable vibrations.", "The remaining notes are on the crystal's structure and ground state.", "The gap in r²SCAN is typically 20 to 30% too narrow, by our tests."], "caution": "The crystal's structure or ground state is in some doubt; see the notes after the results.", "values": {"bulk_modulus_GPa": 92.2, "shear_modulus_GPa": 49.5, "young_modulus_GPa": 126, "poisson_ratio": 0.27, "elastically_stable": true, "elastic_constants_GPa": {"C11": 177, "C12": 64.3, "C13": 67.8, "C22": 186, "C23": 29.8, "C33": 157, "C44": 28.8, "C55": 63.0, "C66": 64.8, "C15": 5.7, "C25": 13.8, "C35": 8.6, "C46": 19.3}, "density_g_per_cm3": 3.04, "hydrostatic_bulk_modulus_GPa": 90.6, "bulk_modulus_bounds_GPa": [90.6, 93.8], "shear_modulus_bounds_GPa": [43.7, 55.2], "universal_anisotropy_index": 1.3, "bulk_over_shear_modulus": 1.86, "young_moduli_along_x_y_z_GPa": [133, 160, 130], "linear_compressibilities_along_x_y_z_per_TPa": [2.52, 3.89, 4.64], "longitudinal_sound_speed_km_per_s": 7.22, "transverse_sound_speed_km_per_s": 4.04, "mean_sound_speed_km_per_s": 4.49, "debye_temperature_K": 544, "minimum_lattice_thermal_conductivity_W_per_m_K": 1.4}, "structure": {"cell": {"a": 9.138, "b": 5.958, "c": 10.952, "beta": 116.29}, "sites": [["Ca", "4e", 0.0459, 0.0805, 0.3787], ["Ca", "4e", 0.149, 0.0776, 0.154], ["Ca", "4e", 0.3548, 0.6514, 0.2317], ["Ca", "4e", 0.4194, 0.244, 0.4563], ["Si", "4e", 0.233, 0.6464, 0.4516], ["N", "4e", 0.0941, 0.7458, 0.5114], ["N", "4e", 0.1626, 0.0684, 0.8256], ["N", "4e", 0.3001, 0.621, 0.8885], ["N", "4e", 0.3984, 0.5306, 0.6047]], "relaxed_in": "r²SCAN", "starting_structure": "a measured one from the Crystallography Open Database"}, "ground_state": {"method": "r²SCAN", "program": "dft", "energy_above_hull_meV_per_atom": 0, "magnetic_order": "none"}, "notes_on_the_results": {"notes": ["The remaining notes are on the crystal's structure and ground state.", "Learned potentials relaxed some other structures of this formula and put them higher, and DFT didn't calculate them, so one may still be lower."]}, "run_times": {"this_property": ["r²SCAN relaxation in a fixed cell for the elastic constants, 3 runs (36 atoms, 36 k-points): from 3 s (2 steps) to 4 s (5 steps) on one H100 GPU, summing to 11 s.", "r²SCAN relaxation in a fixed cell for the elastic constants, 6 runs (36 atoms, 36 k-points): from 18 s (4 steps) to 34 s (5 steps) on 16 vCPUs, summing to 2.4 min.", "Together these used 38 vCPU-minutes and 11 s of an H100."]}}